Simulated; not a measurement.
{"formula": "EuMg2Sb2", "space_group": "P-3m1", "property": "an insulator's band gap by Slater's half-occupation idea, a semilocal stand-in for GW", "method": {"name": "the DFT-1/2 method, starting from the crystal as relaxed in r²SCAN+rVV10", "program": "VASP 6.6.1", "in_general": "Ferreira, Marques and Teles's method (2008) adds to PBEsol the change in an atom's potential on losing half an electron, cut off to give the widest gap. It is self-consistent, without spin–orbit coupling. Quantum ESPRESSO 7.5's atomic code gives that change in the potential, and VASP the levels. Our own scripts trim the change, add it to the PAW data, choose the shells and radii, and find the band edges."}, "structure": {"cell": {"a": 4.684, "c": 7.655}, "sites": [["Eu", "1a", 0, 0, 0], ["Mg", "2d", "1/3", "2/3", 0.3695], ["Sb", "2d", "1/3", "2/3", 0.7487]], "relaxed_in": "r²SCAN+rVV10", "starting_structure": "a measured one from the Crystallography Open Database"}, "values": {"band_gap_in_PBEsol-1/2_in_eV": null, "excess_of_the_least_direct_gap_over_the_band_gap_in_PBEsol-1/2_in_eV": null}, "notes_on_the_results": {"notes": ["Band gap in PBEsol-1/2, by VASP, on the structure and in the magnetic order that r²SCAN+rVV10 gave: not settled, since the electrons did not reach self-consistency."]}, "run_times": {"this_calculation": ["VASP, PBEsol-1/2 ground state and band-edge search, with the coarser runs that choose the correction, with its SCF unconverged (10 atoms, 72 k-points, spin-polarised): 53 min on 16 vCPUs (AMD EPYC)."]}}